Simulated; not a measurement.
{"material": "amorphous Al₉₂Ti₈ oxide", "family": "amorphous high-κ oxides", "design": {"base": "Al", "second": "Ti", "second_percent": 8, "third": null, "third_percent": 0, "fourth": null, "fourth_percent": 0, "nitrogen": 0}, "nominal_atomic_percent": {"Al": 36.22, "O": 60.63, "Ti": 3.15}, "method": "One cell of this glass, which learned potentials quenched from the melt and DFT then relaxed. One cell's values scatter about the glass's. Springs kept the hot anions from pairing. So fast a quench leaves more disorder than a real glass has, and the composition may really crystallise or unmix. VASP then calculated the cells in r²SCAN+rVV10 at one k-point, without spin. A cell counts as relaxed if no force is over 0.15 eV/Å. A learned potential proposes how the ions follow a strain or a field, and directions in which it slides are pinned. That can leave one cell's modulus a fifth too high. The moduli are Voigt's averages, an upper bound. Neighbours are counted within 1.32 times the cation's usual distance to its three nearest anions, and their means are over the cations. The mean bond length averages each kind of bond's median. The formation energy is from the elements' crystals and molecules, whose runs had their own cutoff and k-meshes, with no correction. The electrons' responses are plain r²SCAN's. The spectrum is of independent electrons on a finer mesh, with the empty bands raised by HSE06's shift. Tauc's line is fitted where α is 30,000 to 100,000 per cm, and no gap is given where it ends well below the cells' lowest transitions. The index is at 633 nm, from ε∞ in a finite field, with that spectrum's dispersion.", "check_against_measurements": {"summary": "Against measurements on dense films and bulk glasses of oxides and oxynitrides, this method's mean error, and its root-mean-square error in a change, were: density 1% low and 5% (45 cases); Young's modulus 18% low and 21% (29 cases); index 1% high and 3% (34 cases); dielectric constant κ 3% low and 37% (76 cases); Tauc gap 13% low and 23% (31 cases, and 1 with no value). Over amorphous materials of all sorts, they were 1% high and 2% for 50 bond lengths, and 1% high and 13% for 53 coordination numbers. No formation energy or thermal conductivity was compared.", "properties": {"density": {"bar": "met", "least_change_taken_as_resolved": "12%"}, "Young's modulus": {"bar": "missed, with an error in a change of 21% (23% among films), against a bar of 11% and 64% for predicting no change", "least_change_taken_as_resolved": "26%"}, "refractive index": {"bar": "missed, with an error in a change of 4.1% among films, against a bar of 3.5% and 19% for predicting no change", "least_change_taken_as_resolved": "7%"}, "dielectric constant κ": {"bar": "missed, with an error in a change of 37% (45% among films), against a bar of 15% and 90% for predicting no change", "least_change_taken_as_resolved": "57%"}, "Tauc gap": {"bar": "missed, with an error in a change of 23%, against a bar of 9% and 39% for predicting no change", "least_change_taken_as_resolved": "26%"}, "mean bond length": {"bar": "missed, with an error in a change of 2.7% among films, against a bar of 2% and 22% for predicting no change", "least_change_taken_as_resolved": "4%"}, "mean coordination number": {"bar": "missed, with an error in a change of 13% (15% among films), against a bar of 10% and 69% for predicting no change", "least_change_taken_as_resolved": "17%"}}}, "atoms_in_the_cell": {"Al": 36, "O": 62, "Ti": 4}, "density_g_per_cm3": 3.194, "youngs_modulus_gpa": 165.481, "mean_coordination": 4.625, "mean_bond_length_angstrom": 1.811, "formation_energy_ev_per_atom": -3.233, "bulk_modulus_gpa": 121.641, "shear_modulus_gpa": 64.983, "failures": [], "structure_from_the_learned_potential": {"cubic_cell_side_angstrom": 10.406, "positions_angstrom": {"Al": [[4.4, 4.599, 0.022], [9.885, 5.04, 6.416], [5.538, 0.966, 6.991], [1.309, 9.089, 2.353], [7.206, 3.778, 7.241], [9.124, 7.581, 1.357], [9.596, 4.396, 1.775], [4.513, 9.269, 2.028], [10.07, 9.134, 7.303], [8.133, 1.256, 8.366], [1.398, 2.686, 7.211], [8.456, 6.522, 8.627], [5.762, 6.649, 8.221], [0.541, 7.849, 9.847], [6.02, 6.204, 2.282], [0.602, 0.841, 8.973], [1.08, 7.383, 5.029], [3.462, 6.971, 3.624], [6.868, 3.589, 10.363], [3.892, 1.011, 4.382], [2.674, 0.987, 0.952], [4.463, 8.67, 6.202], [5.543, 0.694, 10.108], [4.256, 3.493, 6.26], [3.894, 4.009, 3.243], [8.236, 0.483, 0.587], [8.726, 2.817, 4.491], [1.704, 0.019, 5.712], [9.665, 3.85, 9.443], [3.679, 2.244, 9.133], [0.647, 1.714, 3.291], [8.776, 6.716, 3.848], [5.798, 6.012, 5.151], [2.282, 5.097, 5.654], [1.966, 3.715, 0.888], [6.919, 8.48, 0.147]], "O": [[9.611, 1.264, 4.59], [2.818, 9.814, 1.695], [2.045, 8.294, 3.724], [6.928, 7.788, 8.947], [8.482, 9.158, 0.621], [8.45, 4.111, 0.5], [3.395, 9.955, 5.649], [9.027, 7.699, 7.355], [4.266, 1.518, 0.574], [4.211, 7.826, 7.723], [9.376, 5.991, 2.362], [4.464, 7.369, 5.039], [4.845, 5.442, 3.597], [5.04, 0.012, 3.299], [6.99, 1.917, 7.07], [4.539, 7.534, 2.297], [4.502, 2.363, 3.129], [7.988, 9.117, 5.05], [8.082, 3.056, 8.796], [5.351, 3.337, 9.421], [5.85, 4.386, 6.104], [3.233, 4.591, 1.718], [4.765, 1.819, 5.693], [5.863, 9.693, 6.615], [0.405, 4.279, 0.507], [2.026, 1.193, 4.382], [0.37, 2.725, 8.599], [7.084, 6.281, 3.901], [0.563, 8.121, 1.153], [7.128, 0.305, 9.487], [0.234, 0.052, 2.685], [0.919, 4.032, 6.158], [9.399, 6.972, 10.041], [5.521, 9.51, 0.6], [7.821, 0.345, 2.506], [7.069, 5.354, 8.299], [3.194, 3.771, 4.837], [9.307, 8.273, 3.141], [9.469, 1.075, 9.876], [7.157, 2.627, 3.731], [8.705, 10.252, 7.377], [2.919, 3.702, 9.854], [2.07, 5.982, 4.155], [9.906, 6.354, 5.155], [4.486, 5.985, 9.31], [3.129, 2.657, 7.448], [0.569, 9.042, 5.757], [1.048, 0.91, 7.088], [6.837, 1.912, 0.895], [8.583, 3.904, 5.916], [6.458, 7.094, 6.504], [3.535, 5.076, 6.94], [7.162, 7.216, 1.36], [1.721, 6.688, 6.555], [9.913, 3.256, 3.142], [9.642, 5.188, 8.154], [0.528, 9.328, 8.819], [5.863, 4.774, 1.096], [1.802, 6.793, 9.351], [1.733, 2.198, 1.86], [2.161, 1.076, 9.707], [4.721, 0.877, 8.539]], "Ti": [[6.181, 1.629, 2.681], [7.48, 8.714, 6.689], [2.98, 6.495, 8.09], [8.949, 10.047, 3.717]]}}, "structure_relaxed_by_dft": {"cubic_cell_side_angstrom": 10.386, "positions_angstrom": {"Al": [[4.41, 4.598, 0.021], [9.868, 5.038, 6.405], [5.513, 0.951, 6.888], [1.3, 9.098, 2.356], [7.188, 3.768, 7.246], [9.133, 7.589, 1.369], [9.559, 4.419, 1.744], [4.486, 9.208, 2.018], [10.038, 9.155, 7.293], [8.082, 1.256, 8.395], [1.409, 2.69, 7.217], [8.452, 6.509, 8.615], [5.751, 6.628, 8.196], [0.55, 7.85, 9.822], [6.008, 6.166, 2.303], [0.6, 0.861, 8.985], [1.065, 7.388, 5.019], [3.437, 6.941, 3.617], [6.878, 3.575, 10.36], [3.877, 1.0, 4.311], [2.725, 1.007, 0.957], [4.441, 8.65, 6.172], [5.341, 0.344, 9.895], [4.252, 3.491, 6.228], [3.883, 3.994, 3.226], [8.172, 0.52, 0.634], [8.709, 2.822, 4.493], [1.698, 0.037, 5.696], [9.653, 3.877, 9.418], [3.732, 2.248, 9.1], [0.643, 1.731, 3.265], [8.764, 6.722, 3.849], [5.786, 5.981, 5.146], [2.28, 5.103, 5.65], [1.967, 3.738, 0.903], [6.92, 8.376, 0.173]], "O": [[9.597, 1.275, 4.591], [2.812, 9.806, 1.694], [2.036, 8.288, 3.718], [6.924, 7.775, 8.919], [8.415, 9.161, 0.65], [8.431, 4.267, 0.427], [3.383, 9.936, 5.621], [9.019, 7.697, 7.349], [4.366, 1.385, 0.509], [4.225, 7.828, 7.715], [9.395, 6.001, 2.375], [4.443, 7.332, 5.032], [4.856, 5.399, 3.609], [5.019, 10.376, 3.252], [6.937, 1.916, 7.088], [4.526, 7.481, 2.307], [4.469, 2.346, 3.054], [8.008, 9.083, 5.055], [8.085, 3.05, 8.784], [5.363, 3.324, 9.398], [5.843, 4.373, 6.104], [3.209, 4.641, 1.734], [4.741, 1.825, 5.617], [5.857, 9.663, 6.544], [0.406, 4.262, 0.501], [2.016, 1.19, 4.351], [0.382, 2.731, 8.607], [7.081, 6.263, 3.909], [0.568, 8.138, 1.144], [7.023, 0.4, 9.556], [0.21, 0.084, 2.653], [0.927, 4.039, 6.17], [9.377, 6.998, 10.024], [5.417, 9.276, 0.511], [7.744, 0.301, 2.554], [7.069, 5.347, 8.274], [3.182, 3.774, 4.82], [9.317, 8.275, 3.146], [9.422, 1.049, 9.862], [7.111, 2.609, 3.823], [8.632, 10.224, 7.41], [2.953, 3.659, 9.879], [2.04, 5.976, 4.154], [9.883, 6.353, 5.159], [4.483, 5.982, 9.295], [3.142, 2.689, 7.438], [0.548, 9.051, 5.74], [1.046, 0.919, 7.079], [7.055, 2.066, 1.052], [8.573, 3.898, 5.923], [6.443, 7.066, 6.491], [3.548, 5.098, 6.918], [7.176, 7.154, 1.391], [1.728, 6.713, 6.55], [9.863, 3.245, 3.101], [9.647, 5.202, 8.139], [0.536, 9.326, 8.801], [5.844, 4.753, 1.113], [1.799, 6.77, 9.345], [1.77, 2.213, 1.86], [2.175, 1.081, 9.705], [4.61, 0.791, 8.387]], "Ti": [[6.207, 1.658, 2.665], [7.463, 8.666, 6.678], [2.977, 6.501, 8.073], [8.935, 10.039, 3.731]]}}, "run_times": ["melt and quench on the learned potential PET-MAD-S 1.6 (with VASP's single points, to correct its pressure), 6 runs (99 to 102 atoms): 6,086 to 7,013 s each on 4 vCPUs (AMD EPYC, Intel Xeon).", "r²SCAN+rVV10 relaxation in VASP, 6 runs (99 to 102 atoms): 290 to 685 s each on 16 vCPUs (AMD EPYC).", "r²SCAN response to a field in VASP, 4 runs (99 atoms): 800 to 1,155 s each on 16 vCPUs (AMD EPYC).", "r²SCAN+rVV10 force constants in VASP, 4 runs (99 atoms): 338 to 1,841 s each on 16 vCPUs (AMD EPYC, Intel Xeon).", "r²SCAN+rVV10 elastic constants in VASP, 6 runs (99 to 102 atoms): 629 to 994 s each on 16 vCPUs (AMD EPYC, Intel Xeon).", "HSE06 levels in VASP, 4 runs (99 atoms): 88 to 131 s each on 16 vCPUs (AMD EPYC, Intel Xeon).", "r²SCAN optical spectrum in VASP, 4 runs (99 atoms): 317 to 488 s each on 16 vCPUs (AMD EPYC, Intel Xeon)."]}